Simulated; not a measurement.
{"material": "amorphous Ca₂Nb₂O₇ on Si", "family": "amorphous insulators on silicon, germanium and other cubic channels", "design": {"channel": "Si", "host": "Ca", "guest": "Nb", "share": 0.5, "nitrogen": 0}, "what": "one cell of amorphous Ca₂Nb₂O₇", "formula": "Ca18Nb18O63", "method": "Quenched from the melt with the learned potential PET-MAD, which also gave the vibrations, and relaxed with its cell in r²SCAN (our DFT code). The gap with vibrations is from one snapshot, so its difference from the gap at rest is noisy. A gap is at Γ. It passes over one filled level for every 20 anions, and up to as many empty ones that are spread over fewer than ten atoms. Our DFT code is version 0.2.0, and VASP is version 6.6.1, in our patched build r10. PET-MAD gives forces in two ways, as the gradient of its energy and by a quicker direct prediction, which needn't agree with it. This cell was quenched with the gradient, and the glasses in the method's own check against measurements with the direct forces. The optical permittivity is from r²SCAN in VASP.", "check_against_measurements": {"summary": "This method failed its check, against internal photoemission from one group on 12 channels and photoemission from seven groups on silicon. Between channels, a change in the insulator's conduction edge over the channel's valence edge was 0.68 eV off (root mean square), where 0.5 was allowed and predicting no change gives 0.70. A change of insulator was 0.69 eV off for electrons, against 0.64, and 0.87 for holes, against 0.92. Without silica, both were about twice as far off as predicting no change. Against internal photoemission, the conduction edges of insulators other than silica lay 0.5 eV too low on silicon, on average, and 0.5 eV too high on germanium. Barriers for holes were 0.7 eV too high on average, and Al₂O₃'s and HfO₂'s on silicon 0.9 to 2.3 eV too high. Nine of the alloy channels weren't compared, SiGe among them. The channel's gap, which the barrier for electrons subtracts, is unchecked, as are the density, the permittivity and the bonds.", "properties": {}}, "caveats": ["By our own rule, a cell is partly crystallised if its cations' strongest Bragg peak is over half a perfect crystal's. Glassy ones have 0.15 to 0.4 of it, and some lie between.", "The hybrid's gaps of these glasses can miss those of real films by about 2 eV either way. Silica's is 9.9 eV against a measured 8.9 (Afanas'ev and Stesmans, 2000)."], "quench_ps": 13.8, "partly_crystallised": false, "density_g_cm3": 3.499, "optical_permittivity_zz": 3.29, "gap_ev": {"r2scan": 4.093, "hse06": 5.166, "dielectric_dependent_pbe0": 6.439, "dielectric_dependent_pbe0_with_vibrations": 6.102}, "cations": {"Ca": {"anions_around": 5.889, "median_bond_angstrom": 2.365}, "Nb": {"anions_around": 4.833, "median_bond_angstrom": 1.888}}, "largest_force_left_ev_angstrom": 0.056, "structure_from_learned_potential": {"lattice_angstrom": [[11.744, 0.0, 0.0], [0.0, 11.744, 0.0], [0.0, 0.0, 11.744]], "sites_fractional": [["O", 0.1412, 0.9716, 0.6903], ["Nb", 0.233, 0.3796, 0.1983], ["O", 0.6931, 0.5276, 0.4411], ["O", 0.5238, 0.4698, 0.9847], ["Nb", 0.5322, 0.2365, 0.5997], ["Nb", 0.9754, 0.8274, 0.4358], ["O", 0.3135, 0.0348, 0.3409], ["Nb", 0.9869, 0.259, 0.5607], ["O", 0.239, 0.2447, 0.2925], ["O", 0.3374, 0.4883, 0.8666], ["Ca", 0.9623, 0.4305, 0.1442], ["O", 0.0995, 0.5108, 0.7984], ["O", 0.7565, 0.0285, 0.0732], ["O", 0.3664, 0.7883, 0.0797], ["O", 0.8909, 0.5098, 0.3048], ["Ca", 0.3029, 0.8867, 0.7724], ["Ca", 0.7719, 0.1181, 0.4703], ["Ca", 0.5404, 0.3468, 0.3503], ["O", 0.6434, 0.4388, 0.2196], ["Ca", 0.1258, 0.0526, 0.2503], ["O", 0.0627, 0.9558, 0.4177], ["O", 0.2441, 0.088, 0.094], ["Nb", 0.886, 0.6662, 0.0235], ["Ca", 0.1123, 0.1748, 0.9777], ["O", 0.5132, 0.1709, 0.2909], ["O", 0.5371, 0.8705, 0.4034], ["O", 0.3151, 0.4806, 0.089], ["O", 0.3986, 0.9909, 0.9073], ["O", 0.1413, 0.4854, 0.2752], ["Nb", 0.5099, 0.9409, 0.5406], ["Nb", 0.8409, 0.1308, 0.1551], ["O", 0.466, 0.137, 0.7232], ["Ca", 0.4103, 0.6327, 0.9842], ["O", 0.8753, 0.322, 0.6843], ["O", 0.2244, 0.5538, 0.5044], ["O", 0.0243, 0.7255, 0.3309], ["O", 0.7526, 0.7259, 0.6456], ["O", 0.0501, 0.4031, 0.5528], ["O", 0.1934, 0.8853, 0.1783], ["Nb", 0.7377, 0.546, 0.2874], ["Nb", 0.8933, 0.7056, 0.7004], ["Ca", 0.0359, 0.5491, 0.4331], ["Ca", 0.6956, 0.399, 0.0322], ["O", 0.6182, 0.5771, 0.7326], ["O", 0.4185, 0.268, 0.5024], ["O", 0.2868, 0.3839, 0.667], ["Nb", 0.3466, 0.5839, 0.4166], ["O", 0.2836, 0.2825, 0.9067], ["Ca", 0.7959, 0.9284, 0.9192], ["Nb", 0.5077, 0.1011, 0.8725], ["O", 0.9036, 0.8767, 0.743], ["O", 0.8042, 0.0647, 0.2942], ["O", 0.4417, 0.7198, 0.8028], ["O", 0.9194, 0.0981, 0.6184], ["O", 0.4666, 0.6163, 0.5165], ["O", 0.8241, 0.8571, 0.4165], ["O", 0.9959, 0.7337, 0.5724], ["Nb", 0.5979, 0.7271, 0.7661], ["Ca", 0.6435, 0.7128, 0.4725], ["O", 0.3834, 0.2871, 0.1363], ["O", 0.1964, 0.8881, 0.9284], ["O", 0.976, 0.0663, 0.8701], ["Ca", 0.2369, 0.3409, 0.4822], ["O", 0.3684, 0.4448, 0.3411], ["O", 0.8195, 0.2854, 0.1251], ["O", 0.993, 0.1065, 0.1261], ["O", 0.8918, 0.5442, 0.6853], ["Ca", 0.1605, 0.6946, 0.1905], ["Nb", 0.217, 0.3956, 0.8019], ["O", 0.6433, 0.0346, 0.856], ["O", 0.9061, 0.6885, 0.8623], ["O", 0.5766, 0.84, 0.64], ["O", 0.6915, 0.6996, 0.2818], ["O", 0.8808, 0.43, 0.9177], ["Nb", 0.2839, 0.9283, 0.0497], ["O", 0.1303, 0.1915, 0.5419], ["Ca", 0.7466, 0.8825, 0.2298], ["O", 0.3079, 0.6996, 0.318], ["Nb", 0.9592, 0.4197, 0.7866], ["O", 0.6586, 0.2795, 0.508], ["O", 0.7908, 0.5609, 0.094], ["O", 0.519, 0.2411, 0.9563], ["O", 0.0221, 0.6161, 0.0771], ["O", 0.6766, 0.7685, 0.8907], ["Nb", 0.4045, 0.3667, 0.993], ["Ca", 0.3911, 0.8606, 0.2711], ["Nb", 0.3811, 0.1296, 0.2256], ["Ca", 0.7219, 0.4391, 0.6155], ["O", 0.8546, 0.8072, 0.0802], ["Ca", 0.437, 0.5174, 0.6944], ["O", 0.0739, 0.2981, 0.8087], ["O", 0.4351, 0.0013, 0.1458], ["O", 0.1225, 0.3321, 0.0976], ["O", 0.5529, 0.3614, 0.6915], ["O", 0.3614, 0.936, 0.5871], ["Ca", 0.2134, 0.0297, 0.5144], ["O", 0.5947, 0.0736, 0.5484], ["Nb", 0.993, 0.008, 0.7289], ["O", 0.9099, 0.2473, 0.4302]]}, "structure_after_r2scan": {"lattice_angstrom": [[11.697, -0.038, 0.009], [-0.038, 11.791, -0.068], [0.009, -0.068, 11.704]], "sites_fractional": [["O", 0.1428, 0.9751, 0.6937], ["Nb", 0.2326, 0.3802, 0.1968], ["O", 0.6929, 0.5275, 0.4376], ["O", 0.5245, 0.4691, 0.9822], ["Nb", 0.5309, 0.2368, 0.6005], ["Nb", 0.9768, 0.8254, 0.4372], ["O", 0.3121, 0.038, 0.3408], ["Nb", 0.99, 0.2581, 0.5595], ["O", 0.2372, 0.2467, 0.2904], ["O", 0.3356, 0.4865, 0.8682], ["Ca", 0.9609, 0.4328, 0.1365], ["O", 0.0998, 0.5063, 0.8013], ["O", 0.7537, 0.0327, 0.0736], ["O", 0.3659, 0.7888, 0.0794], ["O", 0.8906, 0.5102, 0.3], ["Ca", 0.3016, 0.8804, 0.7722], ["Ca", 0.7729, 0.1181, 0.4748], ["Ca", 0.5438, 0.3485, 0.3528], ["O", 0.6406, 0.4384, 0.2167], ["Ca", 0.124, 0.0505, 0.2535], ["O", 0.064, 0.9548, 0.4232], ["O", 0.2408, 0.0864, 0.094], ["Nb", 0.8834, 0.6708, 0.0253], ["Ca", 0.1102, 0.1731, 0.9794], ["O", 0.513, 0.1753, 0.2858], ["O", 0.541, 0.873, 0.4022], ["O", 0.3175, 0.4815, 0.0906], ["O", 0.3964, 0.9898, 0.9071], ["O", 0.1435, 0.4874, 0.2747], ["Nb", 0.5132, 0.9399, 0.5424], ["Nb", 0.8382, 0.1325, 0.1597], ["O", 0.4649, 0.1392, 0.725], ["Ca", 0.4131, 0.6323, 0.9864], ["O", 0.8737, 0.3208, 0.6813], ["O", 0.2244, 0.5575, 0.504], ["O", 0.0277, 0.7255, 0.331], ["O", 0.7537, 0.7214, 0.6458], ["O", 0.0491, 0.4041, 0.5513], ["O", 0.1927, 0.885, 0.1798], ["Nb", 0.7369, 0.5459, 0.2826], ["Nb", 0.8946, 0.7036, 0.7016], ["Ca", 0.0354, 0.549, 0.4308], ["Ca", 0.6949, 0.3946, 0.0292], ["O", 0.6203, 0.5761, 0.7362], ["O", 0.4179, 0.2637, 0.5012], ["O", 0.2888, 0.3858, 0.6646], ["Nb", 0.3482, 0.5858, 0.4166], ["O", 0.2841, 0.28, 0.9036], ["Ca", 0.7952, 0.9318, 0.9203], ["Nb", 0.506, 0.1005, 0.8735], ["O", 0.9045, 0.8761, 0.7392], ["O", 0.798, 0.0643, 0.2972], ["O", 0.4423, 0.7171, 0.8021], ["O", 0.9221, 0.1, 0.6209], ["O", 0.4678, 0.6181, 0.5178], ["O", 0.8245, 0.8527, 0.4162], ["O", 0.9959, 0.7299, 0.5714], ["Nb", 0.5998, 0.7264, 0.7659], ["Ca", 0.6465, 0.7134, 0.4707], ["O", 0.38, 0.2872, 0.1337], ["O", 0.1943, 0.8847, 0.9283], ["O", 0.9729, 0.0648, 0.8735], ["Ca", 0.2392, 0.3436, 0.4793], ["O", 0.3709, 0.4452, 0.343], ["O", 0.818, 0.286, 0.129], ["O", 0.991, 0.1083, 0.1312], ["O", 0.8921, 0.5425, 0.6894], ["Ca", 0.1638, 0.6945, 0.1896], ["Nb", 0.217, 0.3918, 0.7996], ["O", 0.6412, 0.0344, 0.8544], ["O", 0.9066, 0.6914, 0.8646], ["O", 0.58, 0.838, 0.6394], ["O", 0.6898, 0.6982, 0.2784], ["O", 0.8831, 0.4232, 0.9201], ["Nb", 0.2828, 0.9271, 0.0493], ["O", 0.1347, 0.1939, 0.5406], ["Ca", 0.7396, 0.8836, 0.2335], ["O", 0.3135, 0.7002, 0.3166], ["Nb", 0.9585, 0.416, 0.786], ["O", 0.659, 0.2794, 0.5087], ["O", 0.7883, 0.5614, 0.0909], ["O", 0.5191, 0.2412, 0.9577], ["O", 0.0195, 0.6215, 0.0788], ["O", 0.6778, 0.7699, 0.8915], ["Nb", 0.4043, 0.3668, 0.9912], ["Ca", 0.3901, 0.8648, 0.2723], ["Nb", 0.3793, 0.1322, 0.2241], ["Ca", 0.7215, 0.4406, 0.6134], ["O", 0.8507, 0.8107, 0.0838], ["Ca", 0.4364, 0.5209, 0.6966], ["O", 0.0741, 0.2934, 0.8005], ["O", 0.4327, 0.0029, 0.1444], ["O", 0.1219, 0.334, 0.0939], ["O", 0.551, 0.3639, 0.6907], ["O", 0.3637, 0.9335, 0.5872], ["Ca", 0.2174, 0.032, 0.518], ["O", 0.5963, 0.0738, 0.5528], ["Nb", 0.9932, 0.0085, 0.7307], ["O", 0.914, 0.2426, 0.4284]]}, "run_times": ["r²SCAN and HSE06 on the channel's crystal in our DFT code (8 atoms): 26 s on 16 vCPUs (Intel Xeon).", "melt and quench of the insulator on the channel with PET-MAD, 10 runs (214 atoms): 561 to 1,472 s each on 16 vCPUs (AMD EPYC, Intel Xeon).", "r²SCAN relaxation of the stack in our DFT code, 10 runs (214 atoms): 113 to 290 s each on 16 vCPUs (AMD EPYC, Intel Xeon).", "melt, quench and vibrations of the glass with PET-MAD, on its energy's gradient, 6 runs (99 atoms): 2,931 to 3,126 s each on 4 vCPUs (AMD EPYC).", "r²SCAN relaxation of the glass in our DFT code, 6 runs (99 atoms): 154 to 1,970 s each on 16 vCPUs (AMD EPYC, Intel Xeon).", "levels of the glass in our DFT code, once with HSE06 and twice with dielectric-dependent PBE0, 6 runs (99 atoms): 512 to 617 s each on 16 vCPUs (Intel Xeon)."]}